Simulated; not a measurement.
{"formula": "FrNiPdF5", "space_group": "Imma", "property": "magnetic ordering temperature, exchange couplings and magnons", "method": {"name": "r²SCAN+U (U = 2.4 eV on Ni) fit to collinear orders' energies, with a classical Monte Carlo", "program": "The DFT code and UppASD 6.0.2", "known_error": "On oxides and fluorides with a U it was mostly too low, and came within a quarter of the measured ordering temperature for 7 of 9 in our first test but only 1 of 11 in a second, where it gave 0.1 to 2 times the measured one, and it was far too high for a ferromagnetic iodide."}, "notes": ["The couplings are from the energies of collinear orders, with the relaxed crystal held. 15 runs were made, in cells of up to 32 atoms. The k-meshes have 24 to 45 points.", "The magnons are from linear spin-wave theory without anisotropy.", "The Curie–Weiss temperature is much rougher than an ordering temperature, and can have the wrong sign where couplings compete.", "A coupling's neighbours are the number of such pairs that an atom of its first site has, on average.", "With the same couplings, quantum spins S would have mean-field and Curie–Weiss temperatures (S + 1)/S times as large as these classical ones.", "With a U the couplings and magnons may still be too strong. Classical spins order too low, which can hide that in the temperature.", "The values leave out spin–orbit coupling.", "The remaining notes are on the crystal's structure and ground state.", "Nearly all the compounds of Fr from which the hull is built are copies of like elements' compounds, so a missing competing phase is likelier than usual.", "In our tests on five chlorides and bromides, the gap in r²SCAN with a U was up to 1.5 eV too narrow. We have tested no fluoride, whose gap may be several eV too narrow.", "r²SCAN+U can choose the wrong magnetic order, or give one to a crystal that really has none."], "structure": {"cell": {"a": 6.677, "b": 7.549, "c": 10.549}, "sites": [["Fr", "4e", 0, 0.25, 0.6212], ["Ni", "4a", 0, 0, 0], ["Pd", "4c", 0.25, 0.25, 0.25], ["F", "4e", 0, 0.25, 0.9318], ["F", "16j", 0.221, 0.0635, 0.1205]], "relaxed_in": "r²SCAN+U (U = 2.4 eV on Ni)", "starting_structure": "a guess, made by putting other elements into another crystal's structure, with its cell estimated from like compounds, by learned potentials and a fit to DFT's volumes"}, "values": {"neel_temperature_K": 20, "mean_field_temperature_K": 34, "curie_weiss_temperature_K": -19, "model_keeps_the_order": true, "magnon_bandwidth_meV": 11, "fastest_magnon_speed_km_per_s": 4.4, "slowest_magnon_speed_km_per_s": 1.9, "mean_spins_with_what_they_induce_μB": {"Ni": 2.0}, "chief_couplings": [{"pair": "Ni–Ni", "distance_Å": 3.77, "neighbours": 2, "spins": "opposed", "J_meV": -3.29}, {"pair": "Ni–Ni", "distance_Å": 6.24, "neighbours": 4, "spins": "opposed", "J_meV": -0.04}, {"pair": "Ni–Ni", "distance_Å": 6.68, "neighbours": 2, "spins": "parallel", "J_meV": -0.02}, {"pair": "Ni–Ni", "distance_Å": 7.29, "neighbours": 4, "spins": "parallel", "J_meV": 0.49}, {"pair": "Ni–Ni", "distance_Å": 7.55, "neighbours": 2, "spins": "parallel", "J_meV": 0.03}, {"pair": "Ni–Ni", "distance_Å": 7.67, "neighbours": 4, "spins": "opposed", "J_meV": -0.01}]}, "ground_state": {"method": "r²SCAN+U", "program": "dft", "energy_above_hull_meV_per_atom": 0, "magnetic_order": "antiferromagnetic"}, "notes_on_the_results": {"notes": ["They are fitted to E = −Σ J e·e over pairs of unit vectors, so a positive J favours parallel spins. There are 7 couplings, out to 7.7 Å, which take in those of longer bonds. Of the couplings, 1 is too small to tell from none, and taken as none. The fit misses the energies by 0.00 meV per spin, where those energies span 8.6 meV per spin.", "All of one atom's couplings add up to: Ni +8.76 meV. In such a sum each counts as positive where it favours this order. In the model, parallel spins lie 6.8 meV per spin above this order, with the structure held.", "In the model this order is stable against every small turn, so no spiral, canting or other order lies lower."]}, "run_times": {"this_property": ["r²SCAN+U single point, 2 runs (16 atoms, 45 k-points, spin-polarised): 93 s to 1.8 min each on 4 vCPUs (Intel Xeon).", "r²SCAN+U single point, 13 runs (32 atoms, 24 k-points, spin-polarised): 23 s to 2.0 min each on 16 vCPUs, summing to 12 min.", "UppASD, classical Heisenberg Monte Carlo temperature scan with the model's ground state and spin waves (2 spins and 18 couplings per cell, supercells of some thousands of spins): 22 s on 16 vCPUs (AMD EPYC).", "Together these used 3.6 vCPU-hours."]}}